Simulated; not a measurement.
{"material": "amorphous SiO₂/largely crystalline HfO₂ with an oxide layer of P, at 10.9×10¹⁴ cations/cm²", "family": "thinner and thicker dipole layers between amorphous silica and largely crystalline hafnia", "design": {"dopant": "P", "codopant": null, "share": 50, "cations": 12}, "added_cations_1e14_per_cm2": {"P": 10.88}, "method": "Learned potentials made this structure. NEP89 quenched the two films, and PET-MAD relaxed them, and then, with every mass set to 25 u, melted the middle of the stack at 5000 K, held it at 3200 K for 4.5 ps, cooled it to 1400 K in 9 ps and then to 100 K, and relaxed it. r²SCAN at 500 eV (PAW, Γ point, dipole correction) then relaxed it for up to 12 steps, towards 0.12 eV/Å. Atoms tagged 0 stayed where the potentials put them, and those tagged 2 moved as one body. The undoped stacks' and crystalline oxides' values were calculated beforehand in the DFT code, with the same PAW files. A threshold shift is the vacuum step of a blank, which is the same stack with a layer of HfO₂, less this stack's. In trials with P alone, at eight cations a cell, no chain of bonds joined the silica to the hafnia in 3 of 16 cells. The shift of such a cell is that of two separate faces with the oxide between them, and not of a bonded gate stack. The blank's layer has as many cations as this one. What HSE06 adds to the blank is taken from a blank with eight. No cell was tested for whether bonds still join the silica to the hafnia.", "check_against_measurements": "At this dose the method failed its check. With La, Al and Y, mean shifts from the blank were 0.37 V off, where predicting no shift gives 0.29, though the three came out in the measured order. From the stack with no layer, which wasn't the check's zero, they were 0.20 V off. The measured values were interpolated or scaled from other doses, and the other elements and quantities are unchecked at this one. No measured shift was compared for P.", "limits": "There is no silicon channel, gate metal or fixed charge, and the layer was put at the interface by hand. The potentials have no explicit long-range electrostatics. PET-MAD's energies favour large dipoles more than r²SCAN's do, so it probably exaggerates differences between layers. The slab's free faces can set its gap. The melt's height is fixed by an assumed volume for each oxide, which the added thickness mostly repeats.", "note": "This is one small glass. Its step scatters from glass to glass by 0.6 to 1.2 V, depending on the layer, so only the mean of many is a prediction. A state's shares are as the DFT code divides it among the atoms, and another division would give other shares.", "zero_of_the_shifts": "The blank only adds HfO₂ to HfO₂, which should shift nothing, yet its vacuum step lies 0.41 ± 0.05 V from that of the stack with no layer, for an unknown cause. So the zero of these shifts is unsure by about that much, and those from the blank were mostly more negative than the measured ones.", "threshold_shift_of_all_cells_V": {"mean": -1.039, "standard_error": 0.156, "cells": 119, "mean_from_the_stack_with_no_layer": -0.634}, "r2SCAN": {"vacuum_step_hafnia_less_silica_eV": -1.637, "slab_gap_eV": 3.563, "highest_filled_state_shares": {"O": 0.94, "Si": 0.0, "Hf": 0.02, "P": 0.05}, "lowest_empty_state_shares": {"O": 0.42, "Si": 0.0, "Hf": 0.57, "P": 0.01}, "threshold_shift_V": -0.254, "largest_force_left_eV_per_angstrom": 0.282, "dopants": {"P": {"effective_coordination_number": 3.8, "oxygen_bond_angstrom": 1.535, "share_of_its_oxygens_on_Si": 0.11, "share_of_its_oxygens_on_Hf": 0.45}}, "Si_O_Si_bridges": 46, "oxygens_on_one_Si": 4, "O_O_bonds": 0}, "structure_from_the_learned_potentials": {"cell_angstrom": [10.5, 10.5, 32.0], "elements": "O Si O O O O O O Si Si O O O Si O O O Si O O Si O O O Si Si O Si Si Si Si O O O O O O Si Si O Si O Si O O O O O Si Si O O O Si O O O Si O O Si O Si O O Si Si O O O O O Hf O O O Hf O O O O O O O O O Hf O Hf O O O O O O O Hf O O O O O Hf O Hf O O O Hf O Hf Hf Hf O O O Hf O Hf Hf O O O Hf Hf O Hf O Hf O O Hf O O O Hf O Hf Hf Hf O Hf O O O O O P O O O O P P O O O O P P O O O P P O P O O O O O O P O P O O O O P O O P O O", "tags": "110000110001111101010001101100011000100010010101110001001001010101101000212111222211222212122122111221111212222212121111211221222122111112122111111111111111111111111111111111111111111111", "positions_angstrom": [[10.038, 4.686, 12.321], [0.851, 1.092, 9.22], [7.84, 9.416, 5.574], [8.157, 5.403, 7.364], [1.144, 0.239, 5.821], [3.814, 4.537, 5.562], [6.916, 8.925, 10.14], [6.541, 0.955, 9.693], [5.002, 1.686, 6.097], [2.759, 5.348, 6.524], [5.724, 2.92, 5.351], [3.652, 1.231, 11.112], [4.477, 9.724, 9.799], [4.135, 10.188, 11.323], [7.606, 5.726, 11.468], [5.808, 7.447, 12.009], [7.448, 3.324, 8.872], [8.704, 4.56, 11.38], [1.737, 1.59, 7.943], [2.88, 9.438, 12.047], [8.158, 5.497, 5.736], [0.932, 2.723, 5.623], [3.029, 6.828, 5.943], [9.274, 4.67, 9.865], [9.577, 8.531, 11.718], [9.995, 9.21, 8.627], [9.729, 8.572, 10.103], [2.298, 2.147, 11.44], [6.322, 9.556, 6.14], [4.019, 7.942, 6.558], [8.679, 4.283, 8.414], [5.483, 5.881, 9.828], [1.514, 5.918, 11.157], [1.177, 5.092, 6.423], [6.14, 9.698, 7.758], [0.122, 8.522, 5.578], [9.999, 7.064, 12.285], [4.744, 5.787, 8.42], [5.435, 4.437, 5.805], [9.903, 0.354, 8.676], [6.011, 6.006, 11.356], [5.652, 0.36, 5.48], [0.051, 3.935, 6.201], [5.209, 4.883, 12.164], [9.838, 3.474, 7.596], [5.174, 3.178, 10.07], [8.956, 8.503, 7.614], [1.363, 10.387, 10.212], [1.458, 10.215, 11.849], [6.141, 2.374, 9.028], [4.578, 7.365, 7.995], [5.369, 8.294, 5.726], [9.338, 4.465, 5.247], [6.616, 8.825, 11.743], [8.583, 6.984, 5.336], [2.973, 9.179, 6.468], [1.185, 2.368, 10.236], [1.333, 9.26, 6.425], [5.412, 1.902, 7.642], [3.14, 3.463, 11.851], [9.041, 8.372, 5.992], [5.53, 9.976, 12.155], [1.845, 1.586, 6.323], [8.115, 8.822, 12.34], [5.596, 4.886, 7.367], [4.753, 3.424, 11.628], [6.012, 9.959, 9.306], [3.397, 1.702, 5.914], [0.158, 9.497, 12.416], [3.217, 5.222, 8.107], [0.969, 8.95, 7.982], [6.674, 5.241, 5.106], [6.465, 7.735, 26.467], [9.846, 6.046, 21.018], [10.421, 5.997, 26.84], [2.909, 3.963, 19.332], [10.395, 0.767, 22.684], [8.156, 2.604, 19.006], [2.363, 9.493, 26.888], [5.168, 9.484, 26.837], [2.682, 4.237, 25.064], [10.462, 4.248, 24.877], [1.281, 7.304, 21.995], [6.659, 2.171, 23.284], [2.364, 5.987, 26.882], [7.938, 0.738, 25.076], [6.464, 0.736, 26.464], [7.61, 9.489, 26.894], [2.902, 3.239, 21.523], [10.468, 0.74, 24.88], [4.107, 6.436, 23.092], [10.414, 2.5, 26.831], [2.688, 0.738, 25.072], [1.078, 9.976, 18.734], [5.218, 7.73, 24.879], [7.94, 7.742, 25.083], [2.747, 0.29, 19.33], [6.938, 2.605, 16.707], [3.904, 2.592, 23.168], [5.211, 4.234, 24.871], [2.358, 2.492, 26.882], [9.753, 3.408, 20.749], [7.227, 0.423, 22.7], [7.281, 3.483, 21.173], [4.642, 5.263, 19.389], [10.47, 7.754, 24.888], [4.666, 4.294, 21.21], [7.934, 4.244, 25.071], [3.802, 5.987, 25.354], [7.605, 2.489, 26.882], [9.052, 5.992, 25.367], [1.214, 4.241, 26.46], [5.991, 7.398, 23.07], [5.217, 0.731, 24.876], [2.85, 9.568, 20.925], [5.167, 5.98, 26.832], [9.868, 7.763, 22.23], [9.045, 9.727, 23.141], [3.155, 7.774, 21.868], [1.047, 5.965, 20.04], [5.163, 2.488, 26.83], [1.423, 2.044, 19.302], [3.884, 9.244, 23.241], [1.22, 7.742, 26.47], [1.214, 0.741, 26.465], [6.512, 9.299, 23.293], [3.803, 9.488, 25.359], [7.61, 5.986, 26.892], [9.048, 2.493, 25.357], [9.341, 6.075, 23.334], [10.42, 9.5, 26.851], [3.798, 2.488, 25.353], [6.767, 5.621, 22.993], [1.629, 3.517, 14.287], [7.722, 7.737, 21.272], [10.142, 4.404, 22.582], [7.256, 3.464, 14.337], [6.46, 4.237, 26.459], [2.989, 0.398, 22.56], [9.056, 9.493, 25.371], [2.688, 7.74, 25.076], [5.869, 3.879, 22.828], [1.48, 1.947, 22.321], [8.606, 1.246, 21.16], [3.461, 1.822, 17.978], [5.768, 3.429, 18.769], [9.743, 3.361, 16.738], [4.497, 5.611, 15.924], [0.788, 5.294, 15.976], [5.214, 6.777, 15.458], [3.128, 5.422, 15.133], [7.528, 5.082, 16.321], [7.174, 2.425, 13.069], [8.432, 2.703, 20.612], [5.312, 7.952, 21.127], [6.744, 8.986, 19.278], [7.964, 3.199, 11.935], [0.638, 7.653, 19.168], [0.347, 4.226, 17.086], [10.426, 9.051, 19.229], [4.587, 9.997, 18.88], [7.712, 1.127, 13.406], [1.458, 4.628, 21.756], [6.593, 7.741, 20.263], [0.542, 5.912, 12.233], [6.334, 6.49, 19.44], [1.698, 4.895, 14.719], [9.195, 9.181, 18.453], [10.222, 9.298, 20.789], [3.528, 1.458, 20.812], [0.378, 4.976, 18.411], [5.673, 2.45, 12.619], [1.531, 1.202, 12.513], [6.786, 2.477, 18.255], [6.502, 0.922, 18.416], [5.934, 10.339, 19.439], [6.096, 0.313, 20.855], [4.167, 5.498, 17.43], [5.239, 4.166, 15.622], [1.77, 3.41, 17.128], [6.816, 3.963, 15.75], [9.45, 2.551, 23.276], [1.312, 9.972, 22.997], [2.388, 2.802, 18.407], [3.191, 6.467, 20.171], [1.206, 5.993, 13.696]]}, "structure_after_r2SCAN": {"cell_angstrom": [10.5, 10.5, 32.0], "elements": "O Si O O O O O O Si Si O O O Si O O O Si O O Si O O O Si Si O Si Si Si Si O O O O O O Si Si O Si O Si O O O O O Si Si O O O Si O O O Si O O Si O Si O O Si Si O O O O O Hf O O O Hf O O O O O O O O O Hf O Hf O O O O O O O Hf O O O O O Hf O Hf O O O Hf O Hf Hf Hf O O O Hf O Hf Hf O O O Hf Hf O Hf O Hf O O Hf O O O Hf O Hf Hf Hf O Hf O O O O O P O O O O P P O O O O P P O O O P P O P O O O O O O P O P O O O O P O O P O O", "tags": "110000110001111101010001101100011000100010010101110001001001010101101000212111222211222212122122111221111212222212121111211221222122111112122111111111111111111111111111111111111111111111", "positions_angstrom": [[9.991, 4.712, 12.263], [0.847, 1.086, 9.213], [7.84, 9.416, 5.574], [8.157, 5.403, 7.364], [1.144, 0.239, 5.821], [3.814, 4.537, 5.562], [6.882, 8.914, 10.143], [6.541, 0.956, 9.694], [5.002, 1.686, 6.097], [2.759, 5.348, 6.524], [5.724, 2.92, 5.351], [3.639, 1.223, 11.103], [4.462, 9.737, 9.773], [4.11, 10.175, 11.299], [7.567, 5.716, 11.482], [5.769, 7.442, 12.016], [7.448, 3.324, 8.872], [8.667, 4.567, 11.33], [1.737, 1.59, 7.943], [2.866, 9.399, 12.01], [8.158, 5.497, 5.736], [0.932, 2.723, 5.623], [3.029, 6.828, 5.943], [9.258, 4.728, 9.838], [9.539, 8.545, 11.712], [9.995, 9.21, 8.627], [9.7, 8.579, 10.1], [2.276, 2.129, 11.444], [6.322, 9.556, 6.14], [4.019, 7.942, 6.558], [8.679, 4.283, 8.414], [5.473, 5.878, 9.831], [1.392, 5.979, 10.995], [1.177, 5.092, 6.423], [6.14, 9.698, 7.758], [0.122, 8.522, 5.578], [9.966, 7.085, 12.289], [4.744, 5.787, 8.42], [5.435, 4.437, 5.805], [9.903, 0.354, 8.676], [5.976, 6.002, 11.362], [5.652, 0.36, 5.48], [0.051, 3.935, 6.201], [5.181, 4.86, 12.151], [9.838, 3.474, 7.596], [5.154, 3.182, 10.033], [8.956, 8.503, 7.614], [1.363, 10.371, 10.189], [1.448, 10.181, 11.82], [6.142, 2.372, 9.017], [4.578, 7.365, 7.995], [5.369, 8.294, 5.726], [9.338, 4.465, 5.247], [6.583, 8.815, 11.743], [8.583, 6.984, 5.336], [2.973, 9.179, 6.468], [1.157, 2.351, 10.246], [1.333, 9.26, 6.425], [5.412, 1.902, 7.642], [3.128, 3.447, 11.838], [9.041, 8.372, 5.992], [5.495, 9.967, 12.144], [1.845, 1.586, 6.323], [8.079, 8.808, 12.344], [5.596, 4.886, 7.367], [4.738, 3.407, 11.59], [6.003, 9.963, 9.301], [3.397, 1.702, 5.914], [0.132, 9.502, 12.394], [3.217, 5.222, 8.107], [0.969, 8.95, 7.982], [6.674, 5.241, 5.106], [6.193, 7.394, 26.09], [9.694, 5.63, 20.624], [10.149, 5.655, 26.464], [2.616, 3.457, 18.944], [10.023, 0.52, 22.379], [7.958, 2.126, 18.649], [2.091, 9.151, 26.511], [4.896, 9.143, 26.46], [2.41, 3.896, 24.687], [10.19, 3.907, 24.501], [1.129, 6.798, 21.604], [6.402, 1.822, 22.903], [2.092, 5.646, 26.505], [7.666, 0.397, 24.7], [6.192, 0.394, 26.087], [7.338, 9.148, 26.517], [2.671, 2.739, 21.193], [10.197, 0.398, 24.504], [3.934, 6.005, 22.726], [10.142, 2.159, 26.455], [2.416, 0.396, 24.696], [0.815, 9.406, 18.208], [4.947, 7.388, 24.502], [7.668, 7.401, 24.706], [2.453, -0.241, 18.846], [6.829, 2.161, 16.355], [3.69, 2.347, 22.823], [4.939, 3.893, 24.494], [2.086, 2.15, 26.506], [9.554, 2.991, 20.382], [6.897, 0.049, 22.314], [7.068, 3.12, 20.775], [4.47, 4.73, 18.999], [10.198, 7.412, 24.511], [4.431, 3.784, 20.791], [7.662, 3.902, 24.694], [3.53, 5.645, 24.977], [7.333, 2.148, 26.506], [8.78, 5.651, 24.99], [0.942, 3.9, 26.084], [5.814, 7.0, 22.727], [4.945, 0.39, 24.499], [2.53, 8.991, 20.427], [4.895, 5.639, 26.456], [9.782, 7.501, 21.824], [8.718, 9.422, 22.735], [2.992, 7.217, 21.405], [0.87, 5.396, 19.643], [4.891, 2.146, 26.453], [1.126, 1.492, 18.822], [3.506, 8.804, 22.843], [0.948, 7.401, 26.094], [0.943, 0.4, 26.089], [6.171, 8.945, 22.906], [3.532, 9.147, 24.983], [7.338, 5.644, 26.515], [8.776, 2.151, 24.981], [9.138, 5.818, 22.946], [10.148, 9.159, 26.475], [3.526, 2.147, 24.976], [6.564, 5.216, 22.653], [1.256, 3.376, 13.869], [7.479, 7.28, 20.947], [9.872, 4.135, 22.19], [7.355, 3.372, 14.193], [6.188, 3.895, 26.082], [2.488, -0.246, 22.032], [8.784, 9.151, 24.995], [2.416, 7.399, 24.699], [5.588, 3.509, 22.466], [1.246, 1.461, 22.088], [8.374, 0.867, 20.829], [3.211, 1.341, 17.581], [5.532, 2.862, 18.402], [9.557, 3.113, 16.078], [4.394, 5.178, 15.593], [0.797, 5.02, 15.768], [5.084, 6.374, 15.164], [3.087, 4.877, 14.753], [7.274, 4.689, 16.436], [7.206, 2.359, 12.914], [8.215, 2.323, 20.25], [5.094, 7.546, 20.76], [6.555, 8.532, 18.92], [7.965, 3.159, 11.789], [0.671, 7.037, 18.626], [0.163, 3.838, 16.659], [10.255, 8.309, 18.584], [4.365, 9.54, 18.492], [7.731, 1.045, 13.201], [1.237, 4.134, 21.42], [6.382, 7.284, 19.916], [0.484, 5.934, 12.124], [6.093, 6.029, 19.112], [1.578, 4.67, 14.423], [9.098, 8.253, 17.704], [9.88, 8.54, 20.103], [3.137, 0.915, 20.429], [0.084, 4.397, 18.064], [5.689, 2.418, 12.539], [1.541, 1.151, 12.503], [6.601, 1.971, 17.884], [6.343, 0.407, 17.981], [5.721, 9.873, 19.028], [5.858, -0.07, 20.418], [3.981, 5.028, 17.068], [5.19, 3.772, 15.297], [1.512, 2.911, 16.715], [6.747, 3.637, 15.601], [9.147, 2.289, 22.908], [0.735, 9.401, 22.328], [2.116, 2.3, 18.001], [3.032, 5.919, 19.774], [1.238, 5.93, 13.545]]}, "run_times": ["melt and quench of 2 cells with the learned potential PET-MAD, 64 runs (186 atoms): 3,452 to 8,199 s each on 4 vCPUs (AMD EPYC, Intel Xeon).", "r²SCAN relaxation, 126 runs (186 atoms): 158 to 898 s each on 16 vCPUs (AMD EPYC, Intel Xeon).", "HSE06 single point, 4 runs (186 atoms): 742 to 1,096 s each on 16 vCPUs (AMD EPYC)."]}